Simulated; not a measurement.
{"material": "amorphous In₇₀Sn₃₀ oxide", "nominal_atomic_percent": {"In": 26.42, "O": 62.26, "Sn": 11.32}, "how_its_cells_were_made": "The learned potential PET-MAD-S 1.6 cooled 6 melts of about 98 atoms (starting temperature 3500 to 3900 K) at 85 to 260 K/ps, with its pressure corrected to DFT's, to 45% of their starting temperature, and then to 300 K in a few ps. VASP, in r²SCAN+rVV10 without spin, then relaxed each glass's atoms and volume at 0 K. Springs kept the hot anions from pairing. So fast a quench leaves more disorder than a real glass has, and the composition may really crystallise or unmix.", "cell": "Number 3 of 6. One cell's values scatter about the glass's.", "atoms_in_the_cell": {"In": 26, "O": 61, "Sn": 11}, "structure": {"method": "A learned potential's quench, last relaxed in r²SCAN+rVV10 by our DFT code.", "cubic_cell_side_angstrom": 10.845, "positions_angstrom": {"In": [[2.64, 5.7, 3.2], [3.8, 1.9, 3.11], [8.82, 9.36, 4.75], [5.35, 10.21, 0.21], [8.33, 10.12, 1.38], [2.19, 10.83, 0.14], [0.73, 7.6, 5.63], [8.01, 0.25, 8.01], [10.7, 8.86, 9.53], [9.25, 5.3, 0.17], [9.83, 3.17, 8.13], [10.35, 4.14, 3.01], [4.45, 5.2, 9.15], [1.01, 5.68, 8.26], [0.03, 0.5, 3.32], [7.24, 2.27, 2.15], [1.54, 3.13, 5.36], [6.7, 2.5, 9.83], [8.59, 2.51, 5.28], [10.79, 7.7, 2.07], [2.78, 9.41, 2.88], [0.24, 0.01, 7.06], [2.95, 7.41, 0.41], [7.64, 7.93, 9.92], [4.16, 6.14, 6.22], [3.19, 10.63, 5.79]], "O": [[1.03, 4.88, 4.25], [6.59, 6.29, 2.57], [0.78, 0.86, 1.38], [6.71, 1.94, 7.81], [0.35, 1.8, 9.18], [9.64, 10.41, 10.6], [7.75, 3.77, 0.7], [7.31, 5.98, 10.38], [7.0, 9.1, 3.58], [2.75, 3.52, 2.35], [10.68, 2.4, 4.28], [4.45, 9.62, 4.18], [7.11, 6.1, 5.27], [4.52, 5.75, 4.18], [1.5, 10.17, 9.07], [5.72, 1.14, 3.01], [3.73, 9.18, 10.24], [9.54, 7.42, 4.99], [2.16, 6.29, 6.55], [9.62, 9.69, 7.92], [7.48, 7.32, 7.81], [1.83, 9.13, 6.63], [7.17, 9.89, 6.25], [1.51, 8.85, 1.14], [9.61, 7.59, 10.74], [10.8, 3.46, 0.93], [4.3, 9.85, 7.48], [9.81, 5.91, 2.08], [2.42, 4.49, 9.49], [3.58, 3.02, 5.06], [5.02, 4.6, 7.27], [5.65, 3.78, 2.45], [6.66, 0.94, 0.39], [6.82, 8.86, 0.81], [2.59, 2.07, 10.54], [1.87, 1.26, 6.73], [4.97, 0.87, 5.72], [10.71, 10.19, 5.09], [9.05, 4.31, 6.52], [9.45, 1.47, 6.89], [4.59, 6.22, 0.11], [1.5, 7.7, 3.65], [8.09, 0.65, 4.34], [4.42, 7.25, 8.19], [8.71, 2.02, 9.58], [4.06, 2.22, 8.22], [5.27, 3.79, 10.42], [1.83, 5.78, 1.23], [6.67, 9.65, 9.02], [8.32, 3.72, 3.5], [3.75, 0.02, 1.52], [10.26, 4.81, 9.33], [2.26, 0.43, 3.88], [1.68, 7.44, 9.38], [10.41, 6.93, 7.39], [3.93, 7.67, 2.37], [6.5, 3.16, 5.26], [1.05, 3.69, 7.33], [9.77, 9.42, 2.72], [9.06, 1.24, 1.87], [5.23, 7.81, 5.67]], "Sn": [[10.15, 1.53, 0.13], [5.11, 2.65, 6.6], [5.52, 7.71, 3.64], [8.68, 6.3, 6.49], [5.95, 8.63, 7.34], [1.95, 3.8, 0.56], [2.17, 2.42, 8.54], [6.2, 10.76, 4.51], [6.53, 4.74, 4.01], [2.91, 8.74, 8.38], [6.11, 5.12, 0.92]]}}, "density": {"method": "The volume that VASP's r²SCAN+rVV10 gave after the learned potential's quench.", "known_error": "It was 4% from the measured density (root mean square) in 45 oxide glasses and dense films.", "g_per_cm3": 6.86}, "thermal_conductivity": {"method": "Calculated by the harmonic theory of Allen and Feldman, in r²SCAN+rVV10 without spin, by our plane-wave PAW DFT code. That relaxed the cell's atoms again at its volume, to 0.003 eV/Å, and found its force constants by perturbation theory, at 500 eV and Γ. They were interpolated to 4×4×4 wavevectors, with the long-ranged forces of the Born charges. A mode's diffusivity sums its couplings to the others by the heat flux, and we gave that sum's delta function a Gaussian's standard deviation of 1.1 meV, which is four spacings of the lower half of the modes. The modes have Bose–Einstein statistics, and the structure is frozen at every temperature. Anharmonicity, the long free paths of sound waves, any electrons' heat and a film's interfaces are left out.", "known_error": "It usually reads low, and it failed its check on films. For about 55 bulk oxide glasses at room temperature, it gave a median 0.8 of the measured value, and 0.65 to 1.1 for eight in ten. About a quarter of those were measured as diffusivities, which we multiplied by our own heat capacities. For 19 oxide and nitride films the median was 0.8 too, but that range was 0.5 to 1.6, and it predicted the changes between one laboratory's films no better than assuming none. In–Zn and In–Ga–Zn oxides read 0.45 to 0.75, and no oxide of Hf or Zr could be checked. Other temperatures are nearly unchecked, and the cold values can be much lower still, as Si₃N₄'s was at 100 K.", "at_300_k_w_per_m_k": 0.772, "along_x_y_and_z_at_300_k_w_per_m_k": [0.743, 0.748, 0.826], "by_temperature_w_per_m_k": {"100 K": 0.431, "150 K": 0.567, "200 K": 0.662, "250 K": 0.727, "300 K": 0.772, "400 K": 0.826, "500 K": 0.855, "600 K": 0.872}}, "dielectric_response": {"method": "Perturbation theory in r²SCAN+rVV10 by our DFT code, on a shifted 2×2×2 mesh, with the ions' part from the harmonic modes at Γ. One soft mode can dominate that part in a cell.", "known_error": "These weren't themselves checked against measurements. In 356 oxide cells both constants were a median 2% above those of a method in VASP, whose static constant erred by about 25% against measured oxides. That one was 1.6 to 1.8 times too high for five of nine films with much La or Zr, and only 0.4 to 0.6 of the four highest measured constants, those of Nb₂O₅, SrTa₂O₆, LaLuO₃ and a bismuth borate.", "electronic_dielectric_constant": 4.46, "static_dielectric_constant": 15.9, "mean_born_charges_e": {"In": 3.29, "O": -2.14, "Sn": 4.07}}, "notes_on_the_results": {"remarks": ["5 of the 6 melts showed Bragg peaks at first, and ended amorphous only when cooled again, faster."]}, "run_times": ["r²SCAN+rVV10 relaxation, perturbation theory with a field and Allen–Feldman sums in our DFT code (98 atoms): 601 s on 16 vCPUs (AMD EPYC)."]}